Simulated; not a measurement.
{"formula": "BaPdSi", "space_group": "P2_13", "property": "vacancy", "of": {"defect": "Si vacancy", "charge": 0}, "method": {"name": "r²SCAN supercell, relaxed in a fixed cell", "program": "dft", "known_error": "In 25 pure metals the vacancy's energy was 0.3 eV from the measured one on average and up to 1.1 eV off; no alloy or metallic compound was checked, and of magnetic compounds only two oxides, whose O vacancies were 0.3 and 0.9 eV too high."}, "notes": ["It is in a supercell of 48 atoms that repeats every 11.6 Å.", "In the compound the chemical potential of Si is at most its element's, and wherever it is lower, the vacancy costs less by as much."], "caution": "The crystal's structure or ground state is in some doubt; see the notes after the results.", "values": {"formation_energy_with_its_atom_put_in_its_element_eV": 2.52, "the_same_with_no_atom_moved_eV": 2.69, "element_as": "Si (space group Fd-3m)", "change_of_net_moment_muB": 0.0}, "structure": {"cell": {"a": 6.702}, "sites": [["Ba", "4a", 0.1132, 0.1132, 0.1132], ["Pd", "4a", 0.845, 0.845, 0.845], ["Si", "4a", 0.4047, 0.4047, 0.4047]], "relaxed_in": "r²SCAN", "starting_structure": "a calculated one from the Materials Project"}, "ground_state": {"method": "r²SCAN", "program": "dft", "energy_above_hull_meV_per_atom": 0, "magnetic_order": "none"}, "notes_on_the_results": {"notes": ["Relaxing moves the nearest atoms: 3 Pd by 0.23 Å outwards.", "A learned potential (PET-OMat) gave DFT its first guess, and found no other low minimum by pushing the atoms around this vacancy.", "The remaining notes are on the crystal's structure and ground state.", "Learned potentials relaxed some other structures of this formula and put them higher, and DFT didn't calculate them, so one may still be lower."]}, "run_times": {"this_property": ["The learned potential PET-OMat, relaxations of a supercell with a vacancy (47 atoms, 1 defect position): 35 s on 16 vCPUs (Intel Xeon).", "r²SCAN relaxation in a fixed cell, 2 runs (3×3×3 k-mesh, 4 steps): 38 s (48 atoms) and 53 s (47 atoms) on 16 vCPUs (Intel Xeon).", "r²SCAN single point, 4 runs (47 atoms): from 33 s (3×3×3 k-mesh) to 1.9 min (3×3×3 k-mesh, spin-polarised) on 16 vCPUs, summing to 4.5 min.", "r²SCAN single point, 2 runs (12 atoms): 19 s (108 k-points) and 50 s (500 k-points) on 4 vCPUs (Intel Xeon).", "Together these used 1.8 vCPU-hours.", "Its runs, timed or not, include those on the perfect crystal, but not any shared ones behind its element's energy."]}}